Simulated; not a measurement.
{"formula": "MgNpO4", "space_group": "Cmmm", "property": "relaxed structure and formation energy", "method": {"name": "r²SCAN", "program": "dft", "known_error": "On compounds of Pa to Cm in our tests, with or without rVV10, it missed over 50 measured formation enthalpies by 0.07 to 0.08 eV per atom and 147 volumes by 2.2% on average."}, "notes": ["A learned potential took the relaxation's first steps, and DFT finished it. No distortion of lower symmetry was looked for, except any that an order of spins or orbitals brings, so the crystal may be unstable against one.", "The values with spin–orbit coupling rest on a further run, with no atom moved and the spins started along c. All the others leave it out. With Pa to Cm we haven't tested the coupling's effect on the formation energy against measurement, and it can differ much between functionals and between programs.", "The hull is built from a list of measured and predicted phases of these elements, in the same method. Most of those were relaxed by a learned potential and then loosely by DFT, which in a few left the potential's cell as it was.", "In our tests the cohesive energies of Th to Cm missed by up to 1 eV per atom.", "A label such as O1 counts that element's sites, in the structure's order.", "The formation energy is relative to hcp Mg, α-Np and O₂ molecules.", "A partly filled 5f shell has several states in r²SCAN, and a calculation can end in one that is up to 0.1 eV per atom above the lowest, with another gap and another ranking of the magnetic orders.", "The moments on neptunium are the spins alone, without the orbital moment, which opposes the spin and is usually as large or larger. The real moments on neptunium, and their order, may be quite different, or they may vanish.", "Neptunium has no stable isotope, so this crystal is radioactive.", "Its gap is called direct or indirect in the zone of the magnetic cell, which is twice as large as the crystal's primitive cell and folds its bands. r²SCAN puts the filled 5f levels of neptunium too high and the empty ones too low, so the real gap may be much wider than r²SCAN's, as it was by 1.5 to 2 eV in our tests of three dioxides.", "With spin–orbit coupling a gap in r²SCAN is usually too narrow, so it needn't be nearer the real one than the gap without.", "r²SCAN can choose the wrong magnetic order, or give one to a crystal that really has none."], "values": {"formation_energy_eV_per_atom": -3.035, "energy_above_hull_meV_per_atom": 0, "cohesive_energy_eV_per_atom": 5.94, "band_gap_eV": 1.39, "gap_is_direct": false, "least_direct_gap_eV": 1.46, "density_g_per_cm3": 7.29, "volume_Å3_per_atom": 12.35, "magnetic_order": "antiferromagnetic", "kind_of_order_is_decided_in_this_method": true, "net_moment_μB_per_formula_unit": 0.0, "formation_energy_with_spin_orbit_eV_per_atom": -3.078, "band_gap_with_spin_orbit_eV": 1.13, "dimensions_of_bonding": 3, "is_polar": false, "nearest_neighbours_Å": {"Np–O": 1.92, "Mg–O": 2.04}, "neighbours": {"Mg": "6 O (2 at 2.04 and 4 at 2.17 Å) [MgO₆ octahedron, angles 75 to 105°]", "Np": "6 O (2 at 1.92 and 4 at 2.15 Å) [NpO₆ octahedron, uneven bonds, angles 73 to 107°]", "O1": "1 Np at 1.92 Å and 2 Mg at 2.17 Å", "O2": "1 Mg at 2.04 Å and 2 Np at 2.15 Å"}, "shortest_distances_of_other_pairs_Å": {"Mg–Mg": 3.44, "Np–Np": 3.44, "Mg–Np": 3.67}, "lowest_mixture_of_other_formulas": [{"formula": "NpO3", "space_group": "I4/mcm", "share_of_atoms": 0.667, "formation_energy_eV_per_atom": -2.971, "structure_is_by_analogy": true}, {"formula": "MgO", "space_group": "Fm-3m", "share_of_atoms": 0.333, "formation_energy_eV_per_atom": -2.973, "structure_is_from": "the Materials Project"}], "energy_above_that_mixture_meV_per_atom": -63}, "structure": {"cell": {"a": 6.486, "b": 6.642, "c": 3.44}, "sites": [["Mg", "2a", 0, 0, 0], ["Np", "2c", 0.5, 0, 0.5], ["O", "4h", 0.2036, 0, 0.5], ["O", "4i", 0, 0.3067, 0]], "relaxed_in": "r²SCAN", "before_relaxation": {"source": "a calculated one, made by putting other elements into a structure from the Materials Project or the Crystallography Open Database and relaxing it with the learned potential PET-OMat", "space_group": "Cmmm", "cell": {"a": 6.581, "b": 6.73, "c": 3.452}, "sites": [["Mg", "2a", 0, 0, 0], ["Np", "2c", 0.5, 0, 0.5], ["O", "4h", 0.2043, 0, 0.5], ["O", "4i", 0, 0.3083, 0]]}}, "notes_on_the_results": {"notes": ["Through its 6 O, Mg shares edges with 2 Mg, and corners with 8 Np. Through its 6 O, Np shares edges with 2 Np, and corners with 8 Mg.", "Another structure of this formula, one from Alexandria in space group P2_1/c, lies 1 meV per atom above the crystal, which counts as a tie, and its volume is about 4% larger.", "The relaxed crystal is itself among the listed phases, one built by analogy with a form of MgUO₄."]}, "run_times": {"relaxation_and_ground_state": ["r²SCAN single point, 21 runs: from 2 s (6 atoms, 72 k-points, light settings) to 2.7 min (12 atoms, 256 k-points, spin-polarised) on 4 vCPUs, summing to 8.1 min.", "r²SCAN single point, 6 runs (spin-polarised, light settings): from 4 s (12 atoms, 54 k-points) to 14 s (24 atoms, 24 k-points) on 16 vCPUs, summing to 48 s.", "r²SCAN single point (12 atoms, 48 k-points, spin-polarised, light settings): 3 s on one H100 GPU.", "r²SCAN relaxation (6 atoms, 128 k-points, spin-polarised, 8 steps): 29 s on 4 vCPUs (Intel Xeon 6975P-C).", "r²SCAN single point with band energies (12 atoms, 256 k-points, bands at 130 k-points, spin-polarised): 8 s on one H100 GPU.", "r²SCAN single point with band energies, 2 runs (12 atoms, spin-polarised): 16 s (48 k-points, bands at 13 k-points) and 47 s (256 k-points, bands at 38 k-points) on 4 vCPUs.", "r²SCAN+SOC single point with band energies, 2 runs (12 atoms, 48 k-points): 2.7 min (bands at 13 k-points) and 31 min (with a search for the band edges over many further k-points) on 4 vCPUs.", "Together these used 3.1 vCPU-hours and 11 s of an H100."]}}